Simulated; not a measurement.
{"formula": "NiGaTeO6", "space_group": "P-31c", "property": "magnetocrystalline anisotropy and orbital moments", "method": {"name": "r²SCAN with spin–orbit coupling, by second variation with a local stand-in for r²SCAN's exchange–correlation kernel in the spins' response", "program": "dft", "known_error": "On insulators with first-row d³ or high-spin d⁵ ions in our tests, it missed the measured anisotropy by up to 0.35 meV per magnetic atom."}, "notes": ["These values belong to the calculated collinear order, which may well not be the real one, and another order would have others.", "The finest k-mesh has 864 points, with 208 empty bands and a smearing of 0.1 eV.", "The remaining notes are on the crystal's structure and ground state.", "In our tests on oxides, the gap in r²SCAN with a U missed measured ones by 0.5 eV on average, and was about as often too wide as too narrow.", "r²SCAN+U can choose the wrong magnetic order, or give one to a crystal that really has none."], "caution": "Some of these results are doubtful; see the notes after them.", "structure": {"cell": {"a": 5.076, "c": 8.599}, "sites": [["Ni", "2b", 0, 0, 0], ["Ga", "2c", "1/3", "2/3", 0.25], ["Te", "2d", "2/3", "1/3", 0.25], ["O", "12i", 0.0069, 0.3515, 0.6294]], "relaxed_in": "r²SCAN+U (U = 2.4 eV on Ni)", "starting_structure": "a calculated one from the Alexandria database"}, "values": {"anisotropy_constant_MJ_per_m3": null}, "ground_state": {"method": "r²SCAN+U", "program": "dft", "energy_above_hull_meV_per_atom": 145, "magnetic_order": "antiferromagnetic"}, "notes_on_the_results": {"notes": ["None of the figures below is given as a value, since r²SCAN loses the gap that the crystal has in its ground state.", "Spin–orbit coupling is added to the collinear state by second variation. In r²SCAN the spin moments within atomic spheres are Ni ±1.81; O ±0.31 and ±0.09 μB. This calculation leaves out the U, so its moments and gap differ from the ground state's. The magnetic atoms are taken to be those of Ni.", "The easiest direction comes out as [120]. Spins along [3 0 −4] cost 0.092 meV per magnetic atom more, and along [1 0 0.27], the hardest, 0.519. The barrier between the first two is K = 0.154 MJ/m³, to within about 0.014 from the k-points and their smearing. The order has less symmetry than the crystal, and this is for the domain whose spins are reversed by the shortest step along [110] and kept by that along a.", "Orbital moments within atomic spheres, in second variation, with the spins along [120] and then along [3 0 −4], and positive where parallel to the atom's spin: Ni 0.103 and 0.098 μB.", "In the calculated order, spins are parallel out to 4.30 Å, and opposed in 2/3 of the Ni–Ni pairs at 5.08 Å and in 2/3 at 6.65 Å. The real crystal's pattern can be another.", "The remaining notes are on the crystal's structure and ground state.", "In its magnetic order, a distortion strains the crystal by up to 2.8% and shifts atoms by up to 0.08 Å, which is averaged out in the structure that is given.", "The ground state's band edges weren't searched for again with spin–orbit coupling, so its gap with that may be too wide."]}, "run_times": {"this_property": ["r²SCAN single point with force-theorem magnetic anisotropy, 3 runs (36 atoms, spin-polarised): from 85 s (54 k-points) to 12 min (108 k-points, 864-point k-mesh for the non-self-consistent bands) on 16 vCPUs (AMD EPYC), summing to 17 min.", "pymatgen, Ewald sums of magnetic dipoles: 1 s on 4 vCPUs (Intel Xeon).", "Together these used 4.4 vCPU-hours."]}}